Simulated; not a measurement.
{"formula": "Rh4ZnIn3", "space_group": "P4/mmm", "property": "plasma frequency and Fermi velocity", "method": {"name": "r²SCAN", "program": "The DFT code and BoltzTraP2 26.3.1", "known_error": "In our tests on 28 metals, its plasma frequencies missed the measured ones by 13% in the median and were mostly too high, most of all in the magnets Fe and FeSn, at 1.7 and 2.6 times the measured."}, "notes": ["BoltzTraP2 interpolated the bands from 1012 irreducible k-points. The sums over the Fermi surface are at 300 K, without spin–orbit coupling. The plasma frequency is Drude's, unscreened. All electrons are taken to have one mean free path λ, which isn't calculated. Correlations that make electrons heavier are left out."], "values": {"plasma_frequency_eV": 4.45, "rms_fermi_velocity_1e5_m_per_s": 7.69, "resistivity_times_mean_free_path_1e-16_ohm_m2": 21.4, "lowest_plasma_frequency_eV": 4.05, "highest_plasma_frequency_eV": 4.63, "resistivity_times_mean_free_path_along_best_axis_1e-16_ohm_m2": 19.9, "resistivity_times_mean_free_path_along_worst_axis_1e-16_ohm_m2": 25.3}, "structure": {"cell": {"a": 3.158, "c": 12.552}, "sites": [["Rh", "2g", 0, 0, 0.1139], ["Rh", "2g", 0, 0, 0.3713], ["Zn", "1c", 0.5, 0.5, 0], ["In", "1d", 0.5, 0.5, 0.5], ["In", "2h", 0.5, 0.5, 0.2392]], "relaxed_in": "r²SCAN", "starting_structure": "a calculated one from the Alexandria database"}, "ground_state": {"method": "r²SCAN", "program": "dft", "energy_above_hull_meV_per_atom": 0, "magnetic_order": "none"}, "notes_on_the_results": {"notes": ["The plasma frequency is 4.63 eV in the ab plane and 4.05 along c, with a root mean square of 4.45. On their own k-mesh, these sums have 0.20 states per eV and atom at the Fermi level.", "The resistivity times λ is 19.9 × 10⁻¹⁶ Ω m² in the ab plane and 25.3 along c, with a harmonic mean of 21.4."]}, "run_times": {"this_property": ["r²SCAN single point with band energies, 2 runs (8 atoms, 392 k-points): 15 s (bands at 77 k-points) and 22 s (bands at 180 k-points) on 4 vCPUs (AMD EPYC).", "r²SCAN single point with band energies, 5 runs (8 atoms, 392 k-points): from 9 s (bands at 396 k-points) to 17 s (bands at 1,012 k-points) on 16 vCPUs (AMD EPYC), summing to 64 s.", "BoltzTraP2, band interpolation and Boltzmann transport, 4 runs (8 atoms, 12 bands): from 10 s (180 irreducible k-points) to 16 s (1,012 irreducible k-points) on 4 vCPUs (AMD EPYC), summing to 50 s.", "Together these used 23 vCPU-minutes."]}}